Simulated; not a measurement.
{"formula": "Tl2HgSiSe4", "space_group": "I-42m", "property": "shifts of the vibrations at Γ with pressure", "method": {"name": "harmonic modes at Γ, from force constants by displacements in r²SCAN+rVV10, in cells with 2% less and more volume, with the shape and atoms relaxed", "program": "The DFT code, with our own scripts for the modes and their slopes", "known_error": "In our tests on 14 insulators without moments, half of 62 measured slopes, all under 10 cm⁻¹ per GPa, were met within 0.4, and nine in ten within 1.1."}, "notes": ["A Grüneisen parameter is −d ln ν/d ln V, and a slope is that times the frequency over the bulk modulus, both at zero pressure and 0 K.", "Under 50 cm⁻¹ neither a Grüneisen parameter nor a slope counts as a value, since a small error in the forces can change them much.", "In our tests, two codes' Grüneisen parameters differed by up to 0.15 for lines above 170 cm⁻¹, and mostly by up to 0.4 for those from 90 to 150, and none under 90 was compared. For a line near 90 cm⁻¹ that pressure softens fast, they were −5.9 and −4.4.", "Polar modes are taken at their transverse frequencies.", "Wavevectors q are in the reciprocal axes of the conventional cell.", "The vibrations are calculated without spin–orbit coupling, which can shift them with such heavy atoms.", "The remaining notes are on the crystal's structure and ground state.", "Without spin–orbit coupling, a narrow gap in r²SCAN+rVV10 of a compound of Sb, Te, Hg or Tl can be too wide as well as too narrow.", "With spin–orbit coupling a gap in r²SCAN+rVV10 is usually too narrow, so it needn't be nearer the real one than the gap without."], "caution": "Some of these results are doubtful; see the notes after them.", "structure": {"cell": {"a": 7.969, "c": 6.744}, "sites": [["Tl", "4c", 0, 0.5, 0], ["Hg", "2a", 0, 0, 0], ["Si", "2b", 0, 0, 0.5], ["Se", "8i", 0.1627, 0.1627, 0.294]], "relaxed_in": "r²SCAN+rVV10", "starting_structure": "a calculated one from the Materials Project"}, "values": {"highest_mode_slope_cm-1_per_GPa": 2.1, "highest_mode_gruneisen_parameter": 0.17, "least_gruneisen_parameter_of_modes_from_50_cm-1": 0.17, "modes": [{"frequency_cm-1": 25, "symmetry": "E", "allowed_in": "Raman and infrared", "gruneisen_parameter": null, "slope_cm-1_per_GPa": null, "kinetic_energy_and_motion": "Tl 55%, Hg 38%"}, {"frequency_cm-1": 30, "symmetry": "E", "allowed_in": "Raman and infrared", "gruneisen_parameter": null, "slope_cm-1_per_GPa": null, "kinetic_energy_and_motion": "Tl 53%, Hg 33%"}, {"frequency_cm-1": 30, "symmetry": "B2", "allowed_in": "Raman and infrared", "gruneisen_parameter": null, "slope_cm-1_per_GPa": null, "kinetic_energy_and_motion": "Tl 57%, Se 23%, Hg 17%"}, {"frequency_cm-1": 44, "symmetry": "A2", "allowed_in": "neither Raman nor infrared", "gruneisen_parameter": null, "slope_cm-1_per_GPa": null, "kinetic_energy_and_motion": "Se 50%, Tl 50%"}, {"frequency_cm-1": 58, "symmetry": "E", "allowed_in": "Raman and infrared", "gruneisen_parameter": 3.8, "slope_cm-1_per_GPa": 6.8, "kinetic_energy_and_motion": "Se 48%, Tl 46%"}, {"frequency_cm-1": 91, "symmetry": "A2", "allowed_in": "neither Raman nor infrared", "gruneisen_parameter": 2.5, "slope_cm-1_per_GPa": 7.2, "kinetic_energy_and_motion": "Tl 50%, Se 50%"}, {"frequency_cm-1": 110, "symmetry": "E", "allowed_in": "Raman and infrared", "gruneisen_parameter": 1.8, "slope_cm-1_per_GPa": 6.0, "kinetic_energy_and_motion": "Se 90%; turns SiSe₄ groups"}, {"frequency_cm-1": 113, "symmetry": "B1", "allowed_in": "Raman", "gruneisen_parameter": 1.3, "slope_cm-1_per_GPa": 4.5, "kinetic_energy_and_motion": "Se 100%; bends SiSe₄ groups"}, {"frequency_cm-1": 118, "symmetry": "B2", "allowed_in": "Raman and infrared", "gruneisen_parameter": 0.4, "slope_cm-1_per_GPa": 1.4, "kinetic_energy_and_motion": "Hg 51%, Se 45%"}, {"frequency_cm-1": 136, "symmetry": "E", "allowed_in": "Raman and infrared", "gruneisen_parameter": 0.5, "slope_cm-1_per_GPa": 2.0, "kinetic_energy_and_motion": "Se 94%; bends SiSe₄ groups"}, {"frequency_cm-1": 159, "symmetry": "A1", "allowed_in": "Raman", "gruneisen_parameter": 0.6, "slope_cm-1_per_GPa": 3.1, "kinetic_energy_and_motion": "Se 100%; bends SiSe₄ groups"}, {"frequency_cm-1": 179, "symmetry": "B2", "allowed_in": "Raman and infrared", "gruneisen_parameter": 0.55, "slope_cm-1_per_GPa": 3.0, "kinetic_energy_and_motion": "Se 84%; bends SiSe₄ groups"}, {"frequency_cm-1": 211, "symmetry": "A1", "allowed_in": "Raman", "gruneisen_parameter": 0.18, "slope_cm-1_per_GPa": 1.2, "kinetic_energy_and_motion": "Se 100%; stretches Si–Se symmetrically"}, {"frequency_cm-1": 389, "symmetry": "E", "allowed_in": "Raman and infrared", "gruneisen_parameter": 0.21, "slope_cm-1_per_GPa": 2.6, "kinetic_energy_and_motion": "Si 83%, Se 17%; stretches Si–Se antisymmetrically"}, {"frequency_cm-1": 395, "symmetry": "B2", "allowed_in": "Raman and infrared", "gruneisen_parameter": 0.17, "slope_cm-1_per_GPa": 2.1, "kinetic_energy_and_motion": "Si 85%; stretches Si–Se antisymmetrically"}], "bulk_modulus_GPa": 32, "percent_change_of_axes_for_1_percent_of_volume": {"a": 0.4, "c": 0.21}}, "ground_state": {"method": "r²SCAN+rVV10", "program": "dft", "energy_above_hull_meV_per_atom": 0, "magnetic_order": "none"}, "notes_on_the_results": {"notes": ["Its harmonic spectrum, by frozen waves, leaves it unsettled whether any mode is imaginary. The lowest came out at 5i cm⁻¹ at the zone-boundary point q = (0, 0, 1)."]}, "run_times": {"this_property": ["r²SCAN+rVV10 relaxation in a fixed cell, 5 runs (8 atoms, 192 k-points): from 8 s (1 step) to 16 s (3 steps) on 16 vCPUs (AMD EPYC), summing to 65 s.", "r²SCAN+rVV10 finite-difference Γ-point phonons with their ground state, 4 runs (8 atoms): from 75 s (5×5×5 k-mesh) to 6.2 min (8×8×8 k-mesh) on 16 vCPUs (Intel Xeon), summing to 14 min.", "Together these used 4.0 vCPU-hours."]}}